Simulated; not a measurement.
{"formula": "YAuPb", "space_group": "F-43m", "property": "Seebeck coefficient against doping and temperature", "of": {"carriers": "electrons"}, "method": {"name": "Boltzmann equation at a constant relaxation time, on HSE06's bands with spin–orbit coupling, as our own script fitted them to its levels and r²SCAN's", "program": "The DFT code and BoltzTraP2 26.3.1", "known_error": "In our tests on five undoped semimetals at 300 K, it had the wrong sign in two, and missed the measured coefficients by 8 to 79 μV/K, while it gave another, Fe₂VAl, a false gap of about 1 eV. In later tests with the DFT code on ScAs and WSi₂, whose bands overlap by over 1 eV, it had the right signs, and missed their small coefficients by up to 7 μV/K. Our only test on a doped crystal whose bands overlap by over 0.1 eV in r²SCAN was Cu₃SbSe₄, which is really a semiconductor, and there it missed measured coefficients by up to 370 μV/K."}, "notes": ["BoltzTraP2 interpolated the bands from 346 k-points that symmetry leaves distinct, and misses further points near the edges by about 1 meV.", "Each mass is that of one parabolic band with as many electrons and the same conductivity or Seebeck coefficient. Those are of the electrons alone, and count the undoped crystal's own among them.", "While one sign of carrier conducts, the coefficient depends on how the relaxation time changes with energy, and not on its length. The second set of values has scattering in proportion to the density of states, which in doped crystals missed measurements by more, nearly always falling short, and sometimes had the wrong sign. Among undoped semimetals it had the measured sign in CoSi, NbP, NbAs, TaAs and ScAs, but on r²SCAN's bands not in Fe₂VAl.", "Doping only moves the Fermi level in the static crystal's bands, which is crude at 10²¹ per cm³. Phonon drag and polarons are left out, and whether the crystal can be so doped or so heated isn't calculated."], "caution": "Some of these results are doubtful; see the notes after them.", "structure": {"cell": {"a": 6.796}, "sites": [["Y", "4a", 0, 0, 0], ["Au", "4c", 0.25, 0.25, 0.25], ["Pb", "4b", 0.5, 0.5, 0.5]], "relaxed_in": "r²SCAN", "starting_structure": "a measured one from the Crystallography Open Database"}, "values": {"net_doping_per_cm3": [1e+18, 1e+19, 1e+20, 1e+21], "seebeck_coefficient_microvolt_per_K": {"300 K": [-31, -36, -65, -35], "600 K": [-40, -45, -82, -69], "900 K": [-47, -50, -84, -98]}, "seebeck_coefficient_with_scattering_by_density_of_states_microvolt_per_K": {"300 K": [54, 50, -2, -21], "600 K": [41, 39, 15, -39], "900 K": [31, 30, 15, -48]}, "conductivity_over_relaxation_time_1e18_per_ohm_m_s": {"300 K": [9.2, 9.4, 12, 68], "600 K": [13, 13, 15, 67], "900 K": [18, 18, 20, 67]}, "undoped_seebeck_coefficient_microvolt_per_K": {"300 K": -31, "600 K": -40, "900 K": -46}, "undoped_seebeck_coefficient_with_scattering_by_density_of_states_microvolt_per_K": {"300 K": 54, "600 K": 41, "900 K": 31}, "undoped_conductivity_over_relaxation_time_1e18_per_ohm_m_s": {"300 K": 9.2, "600 K": 13, "900 K": 18}, "undoped_carriers_of_each_sign_per_cm3": {"300 K": 6e+19, "600 K": 8.9e+19, "900 K": 1.3e+20}, "fermi_level_above_the_conduction_band_bottom_eV": {"300 K": [0.02, 0.02, 0.05, 0.28], "600 K": [0.0, 0.0, 0.04, 0.27], "900 K": [-0.02, -0.02, 0.02, 0.26]}, "conductivity_mass_in_electron_masses": {"300 K": [0.47, 0.47, 0.45, 0.41], "600 K": [0.44, 0.44, 0.43, 0.42], "900 K": [0.43, 0.43, 0.42, 0.43]}, "seebeck_mass_in_electron_masses": {"300 K": [1.5, 1.5, 1.4, 1.2], "600 K": [1.3, 1.3, 1.3, 1.2], "900 K": [1.3, 1.3, 1.3, 1.2]}, "highest_power_factor_over_relaxation_time_1e10_W_per_m_K2_s": {"300 K": 10, "600 K": 33, "900 K": 65}, "doping_at_that_power_factor_per_cm3": {"300 K": 4e+20, "600 K": 7e+20, "900 K": 1e+21}, "seebeck_coefficient_at_that_power_factor_microvolt_per_K": {"300 K": -59, "600 K": -82, "900 K": -98}, "with_a_coefficient_of_at_least_100_microvolt_per_K": {"highest_power_factor_over_relaxation_time_1e10_W_per_m_K2_s": {"600 K": 30, "900 K": 64}, "doping_at_that_power_factor_per_cm3": {"600 K": 4e+20, "900 K": 9e+20}, "seebeck_coefficient_at_that_power_factor_microvolt_per_K": {"600 K": -100, "900 K": -101}}, "overlap_of_these_bands_eV": 0.13}, "ground_state": {"method": "r²SCAN", "program": "dft", "energy_above_hull_meV_per_atom": 0, "magnetic_order": "none"}, "notes_on_the_results": {"notes": ["The bands are r²SCAN's, corrected by a fit to HSE06's own levels at 53 k-points. Near the edges the fit misses a point that is left out of it by about 3 meV, on average.", "The bands have an overlap of 0.13 eV, against an overlap of 0.12 eV in r²SCAN with spin–orbit coupling. A narrow gap or an overlap can change much with the method, and these results with it.", "Within 0.3 eV of their bottom, the conduction bands have minima at a point near k = (0.99, 0.03, 0.03) (3 valleys, in one spin–orbit branch) and at Γ (one valley, 0.13 eV higher). Here k is in the reciprocal axes of the conventional cell. Valleys with a barrier of under 15 meV between them count as one. Where the coupling parts the spins, a valley that is named for a point may lie beside it.", "If the real crystal has a gap, even HSE06 may leave it too narrow or closed, since the structure was relaxed without one, which can move the bonds that set it.", "The undoped crystal's own electrons and holes change the coefficient by 10 μV/K or more up to 10²⁰ per cm³ at 300 K, up to 10²⁰ at 600 K and up to 10²⁰ at 900 K, and the second set's often at heavier doping and lower temperature too. Those values hang on the overlap, and on giving electrons and holes the same relaxation time.", "The undoped values hang on the overlap, and the coefficient above all on the assumption that electrons and holes have the same relaxation time. At 300, 600 and 900 K the two sets disagree even in its sign, so the bands alone don't settle it.", "The highest power factor is sought among the dopings of 10¹⁷ to 10²¹ per cm³ that give the coefficient the carriers' own sign, and leave the Fermi level within 0.5 eV of the overlap. At 900 K it is still rising at one of those limits. At 300, 600 and 900 K its coefficient is under 100 μV/K in size, so the carriers' own conduction of heat would leave a poor thermoelectric.", "The remaining notes are on the crystal's structure and ground state.", "The ground state's bands, in r²SCAN, touch or overlap only slightly, and that functional can close a real gap.", "Spin–orbit coupling takes the ground state's density of states at the Fermi level from 0.03 to 0.07 per eV per atom."]}, "run_times": {"this_property": ["r²SCAN+SOC single point with band energies, 6 runs (3 atoms, 9×9×9 k-mesh): from 20 s (bands at 5 k-points) to 41 s (bands at 94 k-points) on 4 vCPUs (Intel Xeon), summing to 2.5 min.", "r²SCAN+SOC single point with band energies (3 atoms, 9×9×9 k-mesh, bands at 130 k-points): 18 s on 16 vCPUs (Intel Xeon).", "Gaussian-process model of a hybrid's correction to the bands, 3 runs: 2 s each on 4 vCPUs (AMD EPYC), summing to 6 s.", "HSE06+SOC single point with band energies, 2 runs (3 atoms, 5×5×5 k-mesh, light settings): 34 s (bands at 24 k-points) and 70 s (bands at 19 k-points) on 16 vCPUs.", "BoltzTraP2, band interpolation and Boltzmann transport (3 atoms, 10 bands, 346 irreducible k-points): 25 s on 4 vCPUs (AMD EPYC).", "BoltzTraP2, band interpolation and search for valleys (3 atoms, 10 bands, 346 irreducible k-points): 27 s on 4 vCPUs (AMD EPYC).", "Together these used 47 vCPU-minutes."]}}